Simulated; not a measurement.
{"material": "amorphous Si₃₉Hf₃₇Al₂₄ oxide", "nominal_atomic_percent": {"Al": 8.33, "Hf": 12.85, "O": 65.28, "Si": 13.54}, "how_its_cells_were_made": "The learned potential PET-MAD-S 1.6 cooled 6 melts of about 101 atoms (starting temperature 4100 to 4500 K) at 90 to 98 K/ps, with its pressure corrected to DFT's, to 45% of their starting temperature, and then to 300 K in a few ps. VASP, in r²SCAN+rVV10 without spin, then relaxed each glass's atoms and volume at 0 K. Springs kept the hot anions from pairing. So fast a quench leaves more disorder than a real glass has, and the composition may really crystallise or unmix.", "cell": "Number 3 of 6. One cell's values scatter about the glass's.", "atoms_in_the_cell": {"Al": 8, "Hf": 13, "O": 66, "Si": 14}, "structure": {"method": "A learned potential's quench, last relaxed in r²SCAN+rVV10 by our DFT code.", "cubic_cell_side_angstrom": 11.003, "positions_angstrom": {"Al": [[9.6, 10.43, 0.86], [5.33, 2.01, 2.95], [7.91, 0.97, 6.81], [9.43, 2.62, 5.28], [10.43, 9.75, 8.64], [0.87, 3.49, 6.43], [7.85, 9.21, 10.32], [6.42, 3.51, 5.46]], "Hf": [[2.41, 3.23, 1.06], [4.56, 8.22, 6.8], [6.74, 6.58, 9.53], [5.27, 7.83, 3.84], [9.92, 6.79, 0.55], [4.83, 1.42, 10.78], [2.73, 0.4, 7.99], [2.08, 6.06, 2.78], [7.74, 4.8, 3.09], [5.08, 5.89, 1.27], [1.03, 4.5, 9.28], [0.18, 8.81, 2.86], [2.0, 6.34, 6.33]], "O": [[5.7, 0.72, 1.65], [0.37, 0.38, 8.25], [3.79, 6.86, 5.55], [6.29, 7.59, 5.74], [9.61, 9.28, 7.17], [6.66, 4.43, 1.31], [8.71, 3.0, 0.45], [6.8, 8.91, 8.91], [9.97, 8.71, 1.27], [5.19, 0.98, 4.4], [8.34, 9.46, 4.81], [3.24, 10.79, 3.31], [10.81, 8.81, 4.83], [9.39, 10.02, 10.04], [0.66, 7.05, 1.89], [4.83, 5.36, 10.2], [0.37, 2.76, 4.85], [4.48, 9.89, 7.96], [4.3, 2.79, 1.72], [3.08, 5.18, 1.19], [5.89, 7.32, 0.31], [4.92, 6.97, 8.35], [9.01, 5.82, 1.94], [2.43, 4.44, 5.74], [2.89, 7.43, 10.01], [10.34, 0.96, 0.56], [0.36, 3.41, 0.81], [2.92, 0.9, 0.72], [3.09, 0.19, 6.03], [6.26, 2.69, 10.42], [10.38, 2.61, 6.96], [5.95, 10.94, 10.02], [7.46, 6.26, 7.69], [9.93, 10.55, 2.89], [2.36, 10.0, 9.35], [2.7, 5.46, 8.4], [6.01, 9.23, 2.68], [8.39, 7.52, 10.42], [1.39, 9.97, 1.87], [9.14, 0.81, 5.28], [7.57, 0.37, 3.19], [7.74, 2.6, 6.17], [7.76, 10.13, 0.9], [2.25, 2.48, 7.13], [4.58, 9.41, 5.06], [2.49, 8.07, 7.48], [2.44, 3.43, 10.15], [1.74, 4.07, 3.01], [6.59, 0.01, 7.25], [6.27, 3.3, 3.71], [8.85, 1.02, 8.26], [7.18, 5.14, 5.28], [3.81, 7.12, 2.67], [10.61, 2.69, 9.5], [0.42, 8.37, 9.1], [7.7, 4.92, 9.99], [1.47, 1.59, 2.63], [3.0, 2.39, 4.57], [1.32, 6.66, 4.53], [8.91, 7.11, 5.66], [0.1, 5.77, 10.33], [6.25, 6.28, 3.04], [3.96, 1.41, 9.01], [0.52, 4.97, 7.3], [4.88, 3.34, 6.29], [9.04, 3.62, 3.96]], "Si": [[5.96, 10.29, 8.54], [8.81, 10.8, 4.03], [3.8, 6.24, 9.31], [3.35, 3.11, 6.02], [6.7, 10.53, 2.09], [7.33, 3.73, 10.97], [4.03, 10.93, 4.74], [9.46, 8.65, 5.71], [10.23, 2.49, 0.19], [2.31, 0.26, 2.07], [1.59, 2.69, 3.81], [7.48, 6.5, 6.14], [2.02, 8.47, 9.07], [10.3, 1.63, 8.26]]}}, "density": {"method": "The volume that VASP's r²SCAN+rVV10 gave after the learned potential's quench.", "known_error": "It was 4% from the measured density (root mean square) in 45 oxide glasses and dense films.", "g_per_cm3": 4.97}, "thermal_conductivity": {"method": "Calculated by the harmonic theory of Allen and Feldman, in r²SCAN+rVV10 without spin, by our plane-wave PAW DFT code. That relaxed the cell's atoms again at its volume, to 0.003 eV/Å, and found its force constants by perturbation theory, at 500 eV and Γ. They were interpolated to 4×4×4 wavevectors, with the long-ranged forces of the Born charges. A mode's diffusivity sums its couplings to the others by the heat flux, and we gave that sum's delta function a Gaussian's standard deviation of 1.3 meV, which is four spacings of the lower half of the modes. The modes have Bose–Einstein statistics, and the structure is frozen at every temperature. Anharmonicity, the long free paths of sound waves, any electrons' heat and a film's interfaces are left out.", "known_error": "It usually reads low, and it failed its check on films. For about 55 bulk oxide glasses at room temperature, it gave a median 0.8 of the measured value, and 0.65 to 1.1 for eight in ten. About a quarter of those were measured as diffusivities, which we multiplied by our own heat capacities. For 19 oxide and nitride films the median was 0.8 too, but that range was 0.5 to 1.6, and it predicted the changes between one laboratory's films no better than assuming none. In–Zn and In–Ga–Zn oxides read 0.45 to 0.75, and no oxide of Hf or Zr could be checked. Other temperatures are nearly unchecked, and the cold values can be much lower still, as Si₃N₄'s was at 100 K.", "cautions": ["Some of these results are doubtful; see the notes after them."], "at_300_k_w_per_m_k": 0.717, "along_x_y_and_z_at_300_k_w_per_m_k": [0.714, 0.71, 0.729], "by_temperature_w_per_m_k": {"100 K": 0.349, "150 K": 0.486, "200 K": 0.587, "250 K": 0.661, "300 K": 0.717, "400 K": 0.793, "500 K": 0.84, "600 K": 0.869}, "notes_on_the_results": {"cautions": ["In this cell, some interpolated modes away from Γ are imaginary, and are left out."]}}, "dielectric_response": {"method": "Perturbation theory in r²SCAN+rVV10 by our DFT code, on a shifted 2×2×2 mesh, with the ions' part from the harmonic modes at Γ. One soft mode can dominate that part in a cell.", "known_error": "These weren't themselves checked against measurements. In 356 oxide cells both constants were a median 2% above those of a method in VASP, whose static constant erred by about 25% against measured oxides. That one was 1.6 to 1.8 times too high for five of nine films with much La or Zr, and only 0.4 to 0.6 of the four highest measured constants, those of Nb₂O₅, SrTa₂O₆, LaLuO₃ and a bismuth borate.", "electronic_dielectric_constant": 3.01, "static_dielectric_constant": 8.65, "mean_born_charges_e": {"Al": 2.91, "Hf": 4.58, "O": -1.97, "Si": 3.36}}, "run_times": ["r²SCAN+rVV10 relaxation, perturbation theory with a field and Allen–Feldman sums in our DFT code (101 atoms): 700 s on 16 vCPUs (AMD EPYC)."]}